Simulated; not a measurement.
{"formula": "CsLiThTe3", "space_group": "Cmcm", "property": "effective masses", "method": {"name": "r²SCAN+rVV10 without spin–orbit coupling or phonons, as the bare bands' conductivity masses, averaged over each edge's carriers at 300 K", "program": "The DFT code and BoltzTraP2 26.3.1", "known_error": "We have no test on the bands of thorium, whose masses depend strongly on the functional."}, "notes": ["A carrier's mass is the harmonic mean over directions.", "The distance to the next band is the least at one k-point, among the states within 0.1 eV of the edge.", "In reality an actinide's 5f bands are much changed by spin–orbit coupling and by correlation, which are left out, so the figures for any edge that is made of them are only a rough guide.", "Coordinates of k are in the reciprocal axes of the conventional cell.", "The remaining notes are on the crystal's structure and ground state.", "The gap in r²SCAN+rVV10 is typically 20 to 30% too narrow, by our tests.", "With spin–orbit coupling a gap in r²SCAN+rVV10 is usually too narrow, so it needn't be nearer the real one than the gap without."], "caution": "Some of these results are doubtful; see the notes after them.", "values": {"electron_mass_mₑ": 0.78, "electron_masses_by_direction_mₑ": {"along a": 0.4, "along c": 1.4, "along b": 1.5}, "electron_density_of_states_mass_mₑ": 0.97, "effective_density_of_conduction_states_at_300_K_per_cm3": 2.4e+19, "conduction_bottom_at": "zone-boundary point k = (0, 1, 0)", "distance_to_the_next_conduction_band_eV": 0.1, "hole_mass_mₑ": 1.5, "hole_masses_by_direction_mₑ": {"along a": 1.2, "along c": 1.8, "along b": 1.9}, "hole_density_of_states_mass_mₑ": 3.2, "effective_density_of_valence_states_at_300_K_per_cm3": 1.5e+20, "valence_top_at": "near k = (0, 1, 0.22)", "distance_to_the_next_valence_band_eV": 0.0}, "structure": {"cell": {"a": 4.593, "b": 16.233, "c": 11.976}, "sites": [["Cs", "4c", 0, 0.2579, 0.25], ["Li", "4c", 0, 0.5405, 0.25], ["Th", "4a", 0, 0, 0], ["Te", "4c", 0, 0.9451, 0.25], ["Te", "8f", 0, 0.3731, 0.5505]], "relaxed_in": "r²SCAN+rVV10", "starting_structure": "a calculated one from the Open Quantum Materials Database"}, "ground_state": {"method": "r²SCAN+rVV10", "program": "dft", "energy_above_hull_meV_per_atom": 0, "magnetic_order": "none"}, "notes_on_the_results": {"notes": ["HSE06 puts the valence top at Γ, so the holes' masses may differ from these.", "With spin–orbit coupling the valence top is at Γ, so the holes' masses may differ from these."]}, "run_times": {"this_property": ["r²SCAN+rVV10 single point with band energies, 6 runs (12 atoms, 24 k-points): from 10 s (bands at 34 k-points) to 56 s (bands at 257 k-points) on 16 vCPUs, summing to 2.8 min.", "r²SCAN+rVV10 single point with band energies (12 atoms, 24 k-points, bands at 1 k-point): 14 s on 4 vCPUs (AMD EPYC).", "BoltzTraP2, band interpolation and Boltzmann transport (12 atoms, 8 bands, 710 irreducible k-points): 12 s on 4 vCPUs (AMD EPYC).", "Together these used 46 vCPU-minutes."]}}